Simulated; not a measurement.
{"material": "amorphous In₅₃Sn₃₂Al₁₅ oxide", "family": "amorphous oxide semiconductors", "design": {"base": "In", "second": "Sn", "second_percent": 32, "third": "Al", "third_percent": 15, "fourth": null, "fourth_percent": 0}, "nominal_atomic_percent": {"Al": 5.64, "In": 19.92, "O": 62.41, "Sn": 12.03}, "method": "One cell of this glass, which learned potentials quenched from the melt and DFT then relaxed. One cell's values scatter about the glass's. Springs kept the hot anions from pairing. So fast a quench leaves more disorder than a real glass has, and the composition may really crystallise or unmix. VASP then calculated the cells in r²SCAN+rVV10 at one k-point, without spin. A cell counts as relaxed if no force is over 0.15 eV/Å. A learned potential proposes how the ions follow a strain or a field, and directions in which it slides are pinned. That can leave one cell's modulus a fifth too high. The moduli are Voigt's averages, an upper bound. Neighbours are counted within 1.32 times the cation's usual distance to its three nearest anions, and their means are over the cations. The mean bond length averages each kind of bond's median. The formation energy is from the elements' crystals and molecules, whose runs had their own cutoff and k-meshes, with no correction. The electrons' responses are plain r²SCAN's. The spectrum is of independent electrons on a finer mesh, with the empty bands raised by HSE06's shift. Tauc's line is fitted where α is 30,000 to 200,000 per cm, and no gap is given where it ends well below the cells' lowest transitions. The index is at 633 nm, from ε∞ in a finite field, with that spectrum's dispersion.", "check_against_measurements": {"summary": "Against measurements on dense films and bulk glasses of oxides and oxynitrides, this method's mean error, and its root-mean-square error in a change, were: density 1% low and 5% (45 cases); Young's modulus 18% low and 21% (29 cases); index 1% high and 3% (34 cases); dielectric constant κ 3% low and 37% (76 cases); Tauc gap 13% low and 23% (31 cases, and 1 with no value). Over amorphous materials of all sorts, they were 1% high and 2% for 50 bond lengths, and 1% high and 13% for 53 coordination numbers. No formation energy or thermal conductivity was compared.", "properties": {"density": {"bar": "met", "least_change_taken_as_resolved": "12%"}, "Young's modulus": {"bar": "missed, with an error in a change of 21% (23% among films), against a bar of 11% and 64% for predicting no change", "least_change_taken_as_resolved": "26%"}, "refractive index": {"bar": "missed, with an error in a change of 4.1% among films, against a bar of 3.5% and 19% for predicting no change", "least_change_taken_as_resolved": "7%"}, "dielectric constant κ": {"bar": "missed, with an error in a change of 37% (45% among films), against a bar of 15% and 90% for predicting no change", "least_change_taken_as_resolved": "57%"}, "mean bond length": {"bar": "missed, with an error in a change of 2.7% among films, against a bar of 2% and 22% for predicting no change", "least_change_taken_as_resolved": "4%"}, "mean coordination number": {"bar": "missed, with an error in a change of 13% (15% among films), against a bar of 10% and 69% for predicting no change", "least_change_taken_as_resolved": "17%"}}}, "atoms_in_the_cell": {"Al": 6, "In": 20, "O": 63, "Sn": 12}, "density_g_per_cm3": 6.293, "youngs_modulus_gpa": 120.708, "mean_coordination": 5.526, "mean_bond_length_angstrom": 2.079, "formation_energy_ev_per_atom": -1.981, "bulk_modulus_gpa": 120.902, "shear_modulus_gpa": 45.256, "failures": [], "structure_from_the_learned_potential": {"cubic_cell_side_angstrom": 10.89, "positions_angstrom": {"Al": [[8.157, 2.132, 10.365], [8.584, 1.681, 7.762], [0.211, 9.895, 4.207], [4.294, 1.437, 1.102], [1.754, 1.652, 2.391], [2.934, 4.719, 9.823]], "In": [[8.832, 4.548, 2.797], [2.851, 7.394, 2.584], [8.254, 5.469, 10.632], [5.892, 9.453, 2.731], [8.294, 10.433, 5.285], [2.793, 0.22, 9.777], [5.912, 10.586, 9.308], [5.325, 4.868, 0.992], [7.501, 4.714, 6.528], [4.206, 5.597, 6.794], [10.558, 9.164, 10.648], [8.974, 7.063, 4.999], [4.011, 3.196, 3.786], [10.244, 2.433, 5.48], [0.435, 10.546, 7.853], [0.062, 5.397, 7.45], [5.612, 3.114, 9.109], [6.038, 6.216, 3.557], [0.557, 2.241, 10.391], [8.288, 8.092, 8.098]], "O": [[1.355, 4.261, 10.444], [8.852, 3.256, 6.916], [0.579, 9.563, 5.965], [9.596, 2.164, 9.389], [7.243, 1.357, 9.004], [7.188, 5.412, 1.82], [0.117, 6.287, 5.445], [4.353, 7.494, 7.767], [0.113, 1.816, 1.609], [5.357, 6.816, 5.459], [5.784, 2.231, 4.464], [9.49, 8.99, 4.269], [7.38, 1.007, 6.437], [0.634, 0.05, 10.118], [6.325, 6.099, 10.217], [1.4, 0.191, 3.474], [3.267, 8.963, 5.58], [5.346, 10.264, 4.775], [4.49, 5.008, 2.957], [9.47, 7.355, 0.425], [5.347, 2.804, 1.695], [6.789, 8.738, 9.321], [9.886, 0.807, 6.923], [7.369, 8.774, 6.325], [3.568, 3.958, 5.652], [7.049, 8.741, 1.088], [3.545, 1.287, 2.875], [9.887, 9.798, 1.703], [1.95, 3.282, 3.24], [9.785, 4.558, 0.885], [10.02, 0.624, 4.303], [1.788, 1.624, 8.442], [7.18, 7.972, 3.594], [1.239, 8.48, 3.71], [2.577, 6.299, 4.512], [1.619, 6.964, 7.527], [10.09, 5.716, 9.329], [5.901, 4.669, 7.69], [3.289, 1.136, 5.633], [2.263, 9.654, 8.394], [10.367, 3.987, 4.098], [1.374, 5.969, 2.019], [8.383, 2.519, 3.145], [5.137, 10.357, 7.404], [0.836, 3.563, 6.494], [7.25, 3.614, 10.351], [8.067, 1.221, 0.918], [9.834, 9.244, 8.696], [9.574, 6.572, 3.043], [4.675, 1.103, 10.184], [5.551, 0.275, 1.632], [4.798, 7.086, 1.604], [1.196, 7.71, 10.537], [4.198, 9.135, 10.192], [3.8, 9.232, 2.773], [4.234, 3.801, 10.489], [2.511, 1.524, 0.671], [8.797, 6.372, 7.026], [7.686, 5.287, 4.599], [4.626, 2.17, 7.578], [7.648, 10.831, 3.28], [3.421, 6.35, 10.154], [2.91, 4.471, 8.107]], "Sn": [[5.633, 7.837, 10.793], [0.288, 5.909, 0.248], [2.685, 2.746, 7.006], [9.43, 0.843, 2.338], [5.374, 1.044, 6.093], [2.769, 7.858, 9.061], [5.198, 8.663, 6.295], [1.122, 5.041, 3.864], [3.218, 10.529, 4.195], [8.711, 8.166, 2.185], [6.646, 1.644, 2.68], [1.591, 7.797, 5.63]]}}, "structure_relaxed_by_dft": {"cubic_cell_side_angstrom": 10.887, "positions_angstrom": {"Al": [[8.146, 2.123, 10.358], [8.563, 1.688, 7.754], [0.213, 9.887, 4.204], [4.288, 1.434, 1.103], [1.745, 1.646, 2.387], [2.93, 4.715, 9.81]], "In": [[8.826, 4.55, 2.799], [2.874, 7.365, 2.596], [8.272, 5.453, 10.621], [5.896, 9.447, 2.733], [8.296, 10.439, 5.301], [2.773, 0.257, 9.761], [5.892, 10.588, 9.315], [5.329, 4.87, 0.971], [7.498, 4.72, 6.535], [4.183, 5.605, 6.767], [10.585, 9.166, 10.664], [8.97, 7.065, 5.003], [4.008, 3.206, 3.762], [10.23, 2.429, 5.475], [0.423, 10.553, 7.856], [0.078, 5.4, 7.454], [5.603, 3.109, 9.092], [6.044, 6.211, 3.55], [0.531, 2.262, 10.4], [8.301, 8.087, 8.11]], "O": [[1.36, 4.263, 10.453], [8.853, 3.26, 6.914], [0.608, 9.587, 5.965], [9.582, 2.157, 9.373], [7.227, 1.358, 8.996], [7.19, 5.42, 1.811], [0.113, 6.3, 5.465], [4.36, 7.493, 7.768], [0.105, 1.814, 1.609], [5.353, 6.821, 5.442], [5.76, 2.213, 4.453], [9.497, 8.992, 4.296], [7.359, 1.035, 6.427], [0.616, 0.07, 10.121], [6.353, 6.106, 10.188], [1.396, 0.171, 3.442], [3.28, 8.949, 5.573], [5.347, 10.256, 4.774], [4.465, 5.031, 2.934], [9.481, 7.353, 0.419], [5.343, 2.809, 1.693], [6.817, 8.765, 9.328], [9.84, 0.777, 6.915], [7.372, 8.779, 6.344], [3.571, 3.947, 5.638], [7.071, 8.748, 1.09], [3.54, 1.278, 2.867], [9.898, 9.794, 1.72], [1.937, 3.27, 3.246], [9.795, 4.541, 0.889], [10.034, 0.627, 4.302], [1.755, 1.633, 8.421], [7.195, 7.968, 3.598], [1.256, 8.473, 3.717], [2.582, 6.285, 4.543], [1.622, 6.981, 7.545], [10.103, 5.698, 9.329], [5.871, 4.649, 7.662], [3.266, 1.123, 5.625], [2.259, 9.661, 8.408], [10.348, 3.992, 4.106], [1.378, 5.96, 2.039], [8.374, 2.521, 3.146], [5.137, 10.353, 7.407], [0.833, 3.563, 6.464], [7.241, 3.611, 10.347], [8.07, 1.21, 0.913], [9.871, 9.205, 8.703], [9.587, 6.573, 3.043], [4.659, 1.108, 10.188], [5.554, 0.27, 1.623], [4.831, 7.108, 1.604], [1.224, 7.712, 10.564], [4.213, 9.127, 10.192], [3.799, 9.218, 2.769], [4.233, 3.799, 10.471], [2.504, 1.544, 0.67], [8.788, 6.368, 7.037], [7.684, 5.285, 4.599], [4.591, 2.15, 7.587], [7.65, 10.829, 3.29], [3.434, 6.339, 10.153], [2.879, 4.472, 8.09]], "Sn": [[5.665, 7.841, 10.786], [0.296, 5.912, 0.261], [2.672, 2.74, 6.985], [9.426, 0.842, 2.346], [5.355, 1.042, 6.093], [2.787, 7.868, 9.076], [5.209, 8.661, 6.295], [1.12, 5.031, 3.882], [3.207, 10.514, 4.187], [8.72, 8.158, 2.18], [6.641, 1.638, 2.681], [1.595, 7.802, 5.644]]}}, "run_times": ["melt and quench on the learned potential PET-MAD-S 1.6 (with VASP's single points, to correct its pressure), 6 runs (96 to 101 atoms): 3,650 to 8,298 s each on 16 vCPUs (AMD EPYC).", "r²SCAN+rVV10 relaxation in VASP, 6 runs (96 to 101 atoms): 555 to 1,870 s each on 16 vCPUs (AMD EPYC, Intel Xeon).", "r²SCAN response to a field in VASP, 4 runs (96 to 101 atoms): 1,336 to 2,404 s each on 16 vCPUs (AMD EPYC, Intel Xeon).", "r²SCAN+rVV10 force constants in VASP, 4 runs (96 to 101 atoms): 640 to 1,248 s each on 16 vCPUs (AMD EPYC, Intel Xeon).", "r²SCAN+rVV10 elastic constants in VASP, 6 runs (96 to 101 atoms): 906 to 2,897 s each on 16 vCPUs (AMD EPYC, Intel Xeon).", "HSE06 levels in VASP, 4 runs (96 to 101 atoms): 178 to 353 s each on 16 vCPUs (AMD EPYC, Intel Xeon).", "r²SCAN optical spectrum in VASP, 4 runs (96 to 101 atoms): 1,316 to 2,090 s each on 16 vCPUs (AMD EPYC, Intel Xeon)."]}